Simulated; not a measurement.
{"material": "amorphous Ti₀.₈Sc₀.₂O₁.₉ on 4H-SiC", "family": "amorphous insulators on GaN and silicon carbide", "design": {"channel": "4H-SiC", "host": "Ti", "guest": "Sc", "share": 0.2, "nitrogen": 0}, "what": "band alignment of amorphous Ti₀.₈Sc₀.₂O₁.₉ on 4H-SiC(0001)", "method": "The line-up is the mean of 10 stacks in r²SCAN, and the insulator's edges are the median of 6 vibrating cells in dielectric-dependent PBE0. All were quenched with the learned potential PET-MAD. The channel's edges are HSE06's, with spin–orbit coupling. The code is our DFT code, but for the channel's lattice and spin–orbit shift and the permittivity, which are VASP's. The interfaces are abrupt, with no interlayer. A stack has a gap if r²SCAN gives it over 0.3 eV at its one k-point. The others are averaged in, and the barriers are unsound if they are the majority. VASP is version 6.6.1, in our patched build r9 for the channel, and our patched build r10 for the permittivity. Stacks and cells of the glass are tested by their structures, with limits of our own, and those that fail are left out of the means. A stack fails if no chain of bonds leads through its insulator, if it holds a molecule of N₂, or if it partly crystallised. A cell of the glass fails for either of the last two reasons, and also counts as partly crystallised if neighbouring cations' bond-order vectors q₆ overlap by over 0.5 on average. One with a bond between two anions is also run in r²SCAN on 2×2×2 k-points, and fails unless it has a gap of at least 0.5 eV there. Any that fail several tests are counted under only one. The method's own check against measurements was made without these tests. In 5 of the 6 cells of the glass that count, the conduction edge passes over a different number of empty levels in the snapshot than at rest, so its shift with the vibrations is partly a change of level. PET-MAD gives forces in two ways, as the gradient of its energy and by a quicker direct prediction, which needn't agree with it. The glass alone was quenched with the gradient. The stacks, and the glasses in the method's own check against measurements, were quenched with the direct forces. On average, the middles of the stacks' films are 82% as dense as the glass. The optical permittivity is from r²SCAN in VASP.", "check_against_measurements": {"summary": "Barriers for holes were compared with 18 photoemission values from three groups, mostly of simple oxides on GaN. A change of insulator within one group's values was 0.63 eV off, against 1.03 eV for predicting no change, but among the metal oxides alone it was hardly better than predicting no change. Barriers for electrons failed the same check (1.6 eV off, no better than no change), and oxynitrides, the interface's own dipole and the other properties are unchecked.", "properties": {"barrier for holes": {"bar": "missed, with an error in a change of 0.63 eV, where 0.5 was allowed and predicting no change gives 1.03", "least_change_taken_as_resolved": "0.65 eV"}}, "failed": {"barrier for electrons": "an error in a change of 1.63 eV, against a bar of 0.50 and 1.60 for predicting no change"}}, "known_limit": "Against 12 measured cases on GaN and SiC, ten of this method's conduction edges were within about 0.8 eV, as often high as low. MgO's was about 3 eV too low, and that of an oxide of Al and Ti 1.5 eV too high. So a change in the barrier for electrons between insulators was no better than predicting none.", "caveats": ["By our own rule, a cell is partly crystallised if its cations' strongest Bragg peak is over half a perfect crystal's. Glassy ones have 0.15 to 0.4 of it, and some lie between.", "The hybrid's gaps of these glasses can miss those of real films by about 2 eV either way. Silica's is 9.9 eV against a measured 8.9 (Afanas'ev and Stesmans, 2000), and MgO's barriers on GaN are 2.3 eV for holes and 0.1 for electrons, against a measured 1.2 and 2.8 (Supardan and colleagues, 2019)."], "percent_of_stacks_with_a_gap": 100.0, "channel_gap_ev": 3.137, "values": {"electron_barrier_ev": -0.248, "hole_barrier_ev": 1.962, "insulator_gap_ev": 4.851, "density_g_cm3": 3.449, "optical_permittivity": 4.668}, "standard_errors_of_sampling": {"electron_barrier_ev": 0.067, "hole_barrier_ev": 0.06, "insulator_gap_ev": 0.046, "density_g_cm3": 0.011, "optical_permittivity": 0.018}, "tests_of_the_structures": {"stacks": {"calculated": 10, "passed": 10}, "cells_of_the_glass": {"calculated": 6, "passed": 6}}, "definitions": "The barrier for holes is the channel's valence edge less the insulator's, and that for electrons is the insulator's conduction edge less the channel's. By our own rule, the glass's valence edge passes over one filled level for every 20 anions, which in oxides usually puts it 0.2 to 0.7 eV under the highest, and with nitrogen can put it further. Its conduction edge passes over up to as many empty levels that are spread over fewer than ten atoms.", "run_times": ["r²SCAN and HSE06 on the channel's crystal in our DFT code (8 atoms): 8 s on 16 vCPUs (Intel Xeon).", "melt and quench of the insulator on the channel with PET-MAD, 10 runs (267 atoms): 1,107 to 2,271 s each on 16 vCPUs (AMD EPYC, Intel Xeon).", "r²SCAN relaxation of the stack in our DFT code, 10 runs (363 atoms): 186 to 449 s each on 16 vCPUs (Intel Xeon).", "melt, quench and vibrations of the glass with PET-MAD, on its energy's gradient, 6 runs (116 atoms): 4,211 to 4,891 s each on 4 vCPUs (AMD EPYC).", "r²SCAN relaxation of the glass in our DFT code, 6 runs (116 atoms): 177 to 601 s each on 16 vCPUs (AMD EPYC, Intel Xeon).", "levels of the glass in our DFT code, once with HSE06 and twice with dielectric-dependent PBE0, 6 runs (116 atoms): 321 to 1,067 s each on 16 vCPUs (AMD EPYC, Intel Xeon)."]}